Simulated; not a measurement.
{"film": "amorphous Si₂N₂O", "guest": "Sr", "charge": "0", "method": "Plane-wave PAW DFT in our DFT code, at Γ, in fixed periodic cells with one added atom of the guest. Many starts were proposed by a learned potential, and r²SCAN found every structure here, with a cutoff of 330 eV, coarse grids and a held total spin. Energies are single points at those structures, with a free spin and the program's search for lower electronic states, in r²SCAN, r²SCAN+rVV10 and PBEsol at 570 eV, and in HSE06 and DD-PBE0 at 510 eV. (The cutoffs are smooth, and the program's warnings quote their upper ends, 10% higher.) Another method may prefer another site, spin or path than r²SCAN's. DD-PBE0 is PBE0 with 1/ε∞ of exact exchange, here 0.3. A full shell with a wide gap was tested for a magnetic state only in r²SCAN. There is no spin–orbit coupling, and no thermal or zero-point term. A cell's highest filled and lowest empty Kohn–Sham levels are given where they lie at the guest, shifted for its images, which can put them outside the gap.", "cells": "The film is modelled by 6 periodic cells, with no surface, which were chosen from 32 for a low energy, a wide gap and few dangling bonds. First the learned potential PET-MAD-S 1.6 quenched 1 from the melt at a median rate of about 60 K/ps, with springs to keep hot anions from pairing; learned NEP potentials quenched 5 from the melt at a median rate of about 4 K/ps and a chosen density, with springs against gas molecules, and the learned PET-MAD-S 1.6 annealed those. r²SCAN, in an earlier build of our DFT code, then aged each by keeping whichever of over 100 local disturbances lowered it, and r²SCAN+rVV10 relaxed it to zero stress. This record uses 3 of them.", "check_against_measurements": "This film and charge haven't been checked. In the method's main check, which it missed, singly charged ions' barriers in SiO₂ and As₂Se₃ were about a quarter too low. Six looser comparisons were from 56% too low to 31% too high, and four disputed or doubtful measurements were missed by factors of 2 to 9.", "known_errors": "Cells' barriers scatter by a median 21% of their mean. A missed chain leaves a barrier too high, and a missed site too low. Searched twice as hard from another seed, 11 barriers under 2.8 eV moved by a mean of 7% (37% at worst). Higher ones are usually too high: 11 moved by a mean of 12% (39% at worst), mostly downwards. The RPA, at r²SCAN's structures, differed from 113 full shells' barriers by a mean of 4%, and VASP's r²SCAN from 14 barriers by 1%. In cells four times as large, 9 barriers at charge +1 moved by a mean of 1.4%, and 3 other saddles weren't found again. Real films have rarer and deeper traps, and other defects, than a few small cells do.", "film_alone": {"atoms_in_a_cell": {"N": 44, "O": 22, "Si": 44}, "density_g_per_cm3": 2.84, "r²SCAN_permittivity_at_Γ_as_a_median_of_three_cells": {"static": 6.3, "optical": 3.3}, "gap_at_Γ_eV": {"r²SCAN": 3.74, "r²SCAN+rVV10": 3.68, "PBEsol": 3.19, "HSE06": 4.68, "DD-PBE0": 5.89}, "flaws_summed_over_these_cells": {"O with 3 bonds": 1, "Si with 5 bonds": 1, "N with 4 bonds": 1, "N with 2 bonds": 1}}, "definitions": "A cell's barrier is the highest top on the lowest chain of hops found that takes the guest from its lowest site to a site at least 10 Å away, and counts from the lowest site. The search, in r²SCAN, pulled the guest from the low sites in many directions, ran elastic bands between some of them, converged the saddles that mattered, and relaxed to both sides of each. The other methods were run only at the first site and r²SCAN's one or two highest tops, so they can miss their own highest. It's that atom's own barrier, with no field and no other defect. The charge is the whole cell's, and the barrier has no correction for its images. The film's strain energy is that of its atoms as they stand, with the guest taken away, over the untouched film. Its lasting change compares the last site with the first, each emptied and relaxed. Two of the film's atoms count as bonded up to 0.33 Å over their covalent radii's sum, unless both are Si, Ge, B or P and they share two or more N, O or C neighbours. A bond is listed as broken or made only if their distance also changes by over 0.5 Å, and a metal's contacts with metals, Si or Ge aren't listed.", "this_charge's_mean_energy_over_the_stablest_at_mid-gap_eV": {"r²SCAN": 0.0, "HSE06": 0.09}, "methods_spread_percent_of_r²SCAN's": 5, "methods_agree_on_the_cells'_order": true, "by_cell": {"cell 1": {"search": "17 paths that a learned potential proposed, 451 pulls (60 of them drawing together atoms of the film that had lost a bond) and 18 bands met 92 sites and 51 converged saddles, in 12,765 force calls, of which the last 7,197 gained little or nothing.", "r²SCAN": {"lowest_site": {"film's_bonds_changed": {"broken": {"Si–N": 1}, "made": {"Si–Si": 1}}, "neighbours_Å": "O 2.43, N 2.49, O 2.54, O 2.84, N 2.86, N 2.90, N 2.99, N 3.08", "guest's_Bader_charge_e": 1.63, "cell's_moment_μB": 0, "film's_strain_energy_eV": 5.72, "atoms_within_3.6_Å_of_the_guest_xyz": "O 1.68 -1.55 0.82; N 0.32 0.84 2.32; O 0.74 2.41 -0.29; O 1.50 -1.69 -1.72; N -0.72 0.32 -2.75; N -1.17 -2.10 -1.61; N -2.19 -1.71 1.11; Si -2.03 -0.68 -2.21; N -2.93 0.04 -0.96; Si -3.20 -0.35 0.73; Si 2.36 -2.37 -0.48; N -2.76 0.92 1.79; Si -1.87 -2.85 -0.16; Si -0.43 1.99 -2.82; Si 0.49 2.51 2.37; O 1.23 1.97 -2.61; Si -0.51 3.48 -0.22; Si 2.62 -1.02 2.15; Si 0.14 -0.28 3.54; N -0.97 3.14 1.39; Si 0.34 -2.46 -2.59"}, "highest_top": {"distance_from_the_lowest_site_Å": 2.3, "film's_bonds_changed_since_then": "none", "neighbours_Å": "O 2.20, N 2.42, O 2.45, N 2.61, N 2.65, Si 2.70, N 2.77, O 2.88", "guest's_Bader_charge_e": 1.54, "cell's_moment_μB": 0, "film's_strain_energy_eV": 6.91, "atoms_within_3.6_Å_of_the_guest_xyz": "O 1.97 0.48 -0.86; N -2.38 -0.02 -0.39; O -0.89 -2.05 -0.99; N 1.49 0.47 2.09; N -1.51 0.88 2.00; Si 0.20 1.62 2.15; N 0.33 2.61 0.84; Si -2.43 -0.45 1.35; Si -2.00 -1.10 -1.75; O -1.55 -1.81 1.62; Si 2.79 0.91 0.58; Si 0.50 -2.92 -1.02; Si 2.45 -0.55 -2.10; N -1.13 -0.31 -3.06; N 1.73 -2.14 -1.96; O 0.97 -3.29 0.49"}, "hops": [{"top_eV": 3.64, "neighbours_at_the_top_Å": "O 2.20, N 2.42, O 2.45, N 2.61, N 2.65, Si 2.70, N 2.77, O 2.88", "next_site_eV": 2.34, "neighbours_there_Å": "O 2.32, O 2.36, N 2.42, N 2.63, O 2.70, O 2.77, O 2.94, N 3.25", "guest_moves_Å": 4.5, "film's_largest_move_Å": 0.3}, {"top_eV": 2.82, "neighbours_at_the_top_Å": "N 2.28, O 2.35, O 2.66, N 2.67, O 2.76, O 2.97, N 3.10", "next_site_eV": 1.99, "neighbours_there_Å": "N 2.36, O 2.56, O 2.67, O 2.72, N 2.85, N 2.86, Si 2.92, O 2.96, Si 3.00, N 3.06", "guest_moves_Å": 2.0, "film's_largest_move_Å": 0.8}, {"top_eV": 3.29, "neighbours_at_the_top_Å": "N 2.38, O 2.68, N 2.68, Si 2.87, O 2.87, O 2.91, N 2.91, O 2.96, N 2.98", "next_site_eV": 1.86, "neighbours_there_Å": "N 2.32, O 2.36, O 2.70, N 2.79, O 2.83, N 2.83, O 2.87, Si 3.03, N 3.07, N 3.20", "guest_moves_Å": 0.2, "film's_largest_move_Å": 1.2}, {"top_eV": 3.23, "neighbours_at_the_top_Å": "N 2.30, N 2.44, O 2.44, N 2.48, O 2.52, N 2.74", "next_site_eV": 1.52, "neighbours_there_Å": "O 2.42, O 2.49, O 2.60, N 2.66, N 2.75, N 2.85, N 3.04, N 3.12", "guest_moves_Å": 4.3, "film's_largest_move_Å": 0.2}, {"top_eV": 2.46, "neighbours_at_the_top_Å": "O 2.45, O 2.46, O 2.51, N 2.72, N 2.72, N 2.81, N 2.87", "next_site_eV": 0.42, "neighbours_there_Å": "O 2.39, O 2.40, O 2.62, O 2.67, N 2.96, N 3.06, N 3.24", "guest_moves_Å": 1.7, "film's_largest_move_Å": 1.7, "lesser_sites_passed": 1}, {"top_eV": 1.58, "neighbours_at_the_top_Å": "O 2.31, O 2.51, O 2.52, O 2.63, O 2.80, N 2.86, N 3.17", "next_site_eV": 0.0, "neighbours_there_Å": "O 2.43, N 2.49, O 2.54, O 2.84, N 2.86, N 2.90, N 2.99, N 3.08", "guest_moves_Å": 5.4, "film's_largest_move_Å": 0.2, "lesser_sites_passed": 1}], "film's_bonds_changed_at_the_end": "none", "lasting_change_in_the_film_eV": 0.0}}, "cell 2": {"search": "5 paths that a learned potential proposed, 872 pulls (255 of them drawing together atoms of the film that had lost a bond) and 19 bands met 162 sites and 55 converged saddles, in 26,644 force calls, of which the last 7,156 gained little or nothing.", "r²SCAN": {"lowest_site": {"film's_bonds_changed": {"broken": {"Si–N": 1, "Si–O": 3}, "made": {"Si–N": 1, "Si–Si": 1}}, "neighbours_Å": "O 2.28, O 2.43, N 2.51, N 2.74, O 2.85, N 2.92, N 3.19, N 3.23", "cell's_moment_μB": 0, "film's_strain_energy_eV": 6.09, "atoms_within_3.6_Å_of_the_guest_xyz": "O -0.39 -1.62 1.56; O -0.27 -0.30 -2.39; N 1.77 -1.66 -0.62; N -1.46 2.30 -0.30; O 1.80 2.12 0.62; N 2.14 0.97 -1.74; Si 2.53 -0.77 -1.75; N -0.06 2.17 2.33; N -3.02 -0.11 -1.13; O 2.45 -1.04 1.93; Si -1.24 2.91 1.31; Si -2.97 1.56 -0.79; Si 2.81 -1.99 0.65; Si 0.25 -1.48 -3.27"}, "highest_top": {"distance_from_the_lowest_site_Å": 4.4, "film's_bonds_changed_since_then": {"broken": {"Si–N": 6, "Si–Si": 1}, "made": {"Si–N": 3, "Si–O": 3, "Si–Si": 1}}, "neighbours_Å": "N 2.33, N 2.44, N 2.64, O 2.69, O 2.88, N 2.92, O 2.92, N 3.04", "guest's_Bader_charge_e": 1.58, "cell's_moment_μB": 0, "film's_strain_energy_eV": 8.73, "atoms_within_3.6_Å_of_the_guest_xyz": "N -0.56 -2.09 0.85; N -0.86 1.92 -1.23; N 1.79 1.92 -0.30; O -2.59 -0.72 0.04; Si 0.22 2.74 -0.34; Si 0.76 -2.03 1.80; O -0.17 2.57 1.29; N -1.52 -0.45 -2.45; O 0.91 -0.69 2.69; N 2.30 -1.69 1.05; Si -2.39 -1.64 -1.32; Si -1.11 1.38 -2.74; Si -0.90 -3.25 -0.26; O 2.73 0.10 -2.00; Si 2.83 1.78 1.02"}, "hops": [{"top_eV": 3.34, "neighbours_at_the_top_Å": "O 2.22, O 2.41, N 2.48, N 2.65, N 3.00, O 3.05, N 3.25, N 3.25", "next_site_eV": 2.61, "neighbours_there_Å": "O 2.21, O 2.42, N 2.56, N 2.66, O 2.90, O 3.06, N 3.10, N 3.14", "guest_moves_Å": 0.2, "film's_largest_move_Å": 1.3, "lesser_sites_passed": 1}, {"top_eV": 3.09, "neighbours_at_the_top_Å": "O 2.35, O 2.41, N 2.52, N 2.61, N 2.92, N 2.94, O 3.21", "next_site_eV": 0.78, "neighbours_there_Å": "O 2.40, O 2.43, N 2.54, N 2.84, N 2.98, O 2.98, N 3.18", "guest_moves_Å": 0.4, "film's_largest_move_Å": 1.1}, {"top_eV": 5.17, "neighbours_at_the_top_Å": "N 2.33, N 2.44, N 2.64, O 2.69, O 2.88, N 2.92, O 2.92, N 3.04", "next_site_eV": 4.03, "neighbours_there_Å": "O 2.40, N 2.49, N 2.59, N 2.61, N 2.62, N 2.75, N 2.87", "guest_moves_Å": 6.1, "film's_largest_move_Å": 1.2, "lesser_sites_passed": 4}, {"top_eV": 4.36, "neighbours_at_the_top_Å": "N 2.45, O 2.47, O 2.50, N 2.74, N 2.77, N 2.84", "next_site_eV": 0.78, "neighbours_there_Å": "O 2.40, O 2.43, N 2.54, N 2.84, N 2.98, O 2.98, N 3.18", "guest_moves_Å": 4.8, "film's_largest_move_Å": 1.2}], "film's_bonds_changed_at_the_end": {"broken": {"Si–N": 3, "Si–Si": 1}, "made": {"Si–N": 2, "Si–O": 3}}, "lasting_change_in_the_film_eV": 1.84}}, "cell 3": {"search": "12 paths that a learned potential proposed, 349 pulls (108 of them drawing together atoms of the film that had lost a bond) and 8 bands met 107 sites and 51 converged saddles, in 12,361 force calls, of which the last 7,277 gained little or nothing.", "r²SCAN": {"lowest_site": {"film's_bonds_changed": {"broken": {"Si–N": 3, "Si–O": 1}, "made": {"Si–N": 2, "Si–O": 1, "Si–Si": 1}}, "neighbours_Å": "N 2.45, N 2.46, N 2.58, N 2.63, N 2.65, N 3.08", "cell's_moment_μB": 0, "highest_filled_level": {"over_the_film's_valence_edge_eV": -0.1, "share_on_the_guest": 0.01}, "film's_strain_energy_eV": 5.51, "atoms_within_3.6_Å_of_the_guest_xyz": "N 1.18 2.14 -0.08; N 1.58 -0.99 -1.62; N -2.47 0.72 0.14; N -0.59 1.02 2.35; N -0.22 1.00 -2.44; Si -2.22 1.00 1.88; N 0.84 -1.46 2.58; Si 1.01 0.10 -2.96; Si -2.19 2.13 -0.97; Si 3.10 -0.82 -0.81; O 1.39 -3.03 0.17; Si 2.80 2.01 0.21; Si 1.90 -2.43 1.59; Si 0.27 -0.08 3.46; Si 0.31 3.45 0.44; N 3.14 -1.35 0.91; N -1.41 3.28 0.16; Si 0.99 -2.27 -2.59"}, "highest_top": {"distance_from_the_lowest_site_Å": 5.5, "film's_bonds_changed_since_then": {"broken": {"Si–N": 5, "Si–O": 1, "Si–Si": 1}, "made": {"Si–N": 4, "Si–O": 1, "Si–Si": 1}}, "neighbours_Å": "N 2.22, O 2.33, N 2.46, N 2.46, O 2.48, O 2.63", "cell's_moment_μB": 0, "film's_strain_energy_eV": 7.43, "atoms_within_3.6_Å_of_the_guest_xyz": "N -1.45 1.61 -0.47; O 0.67 -0.94 2.02; N 2.03 -1.28 -0.51; N -0.13 -0.27 -2.44; O -1.47 0.41 1.96; O -1.43 -1.96 1.00; Si -0.95 -1.08 2.30; Si -1.09 1.47 -2.07; Si 2.17 -1.15 1.35; Si 1.50 -1.10 -2.16; Si -2.13 1.68 1.07; N 1.34 2.69 1.51; N 2.88 0.20 2.09"}, "hops": [{"top_eV": 2.98, "neighbours_at_the_top_Å": "O 2.31, N 2.35, N 2.42, N 2.73, N 2.79, O 2.88, Si 2.96, N 3.03, N 3.08", "next_site_eV": 1.08, "neighbours_there_Å": "O 2.32, O 2.50, N 2.57, N 2.71, N 2.77, O 2.86, N 2.91, N 3.15", "guest_moves_Å": 5.1, "film's_largest_move_Å": 1.6, "lesser_sites_passed": 2}, {"top_eV": 2.93, "neighbours_at_the_top_Å": "O 2.44, O 2.46, O 2.48, N 2.49, N 2.55, N 3.13, N 3.15, N 3.16, N 3.24", "next_site_eV": 0.74, "neighbours_there_Å": "O 2.40, N 2.48, O 2.50, O 2.53, N 2.54, N 3.01, N 3.02, N 3.12, N 3.13", "guest_moves_Å": 1.3, "film's_largest_move_Å": 1.5, "lesser_sites_passed": 1}, {"top_eV": 3.25, "neighbours_at_the_top_Å": "O 2.26, N 2.39, N 2.47, Si 2.66, O 2.71, N 2.86, N 2.96, N 3.00", "next_site_eV": 0.3, "neighbours_there_Å": "O 2.59, N 2.63, N 2.67, N 2.79, N 2.84, O 2.91, N 3.02", "guest_moves_Å": 5.3, "film's_largest_move_Å": 0.2}, {"top_eV": 2.18, "neighbours_at_the_top_Å": "O 2.50, N 2.72, O 2.83, N 2.90, N 2.98, N 3.03, N 3.07", "next_site_eV": 0.65, "neighbours_there_Å": "O 2.65, O 2.67, N 2.76, N 2.79, N 2.87, N 2.92, N 3.22, N 3.23", "guest_moves_Å": 1.9, "film's_largest_move_Å": 1.5, "lesser_sites_passed": 2}, {"top_eV": 4.18, "neighbours_at_the_top_Å": "N 2.22, O 2.33, N 2.46, N 2.46, O 2.48, O 2.63", "next_site_eV": 0.91, "neighbours_there_Å": "O 2.34, N 2.44, N 2.57, O 2.60, N 2.64, N 2.76, N 2.98, O 2.99, O 3.05", "guest_moves_Å": 6.4, "film's_largest_move_Å": 0.4, "lesser_sites_passed": 1}, {"top_eV": 3.56, "neighbours_at_the_top_Å": "O 2.29, O 2.32, N 2.52, N 2.56, O 2.57, O 2.58, O 2.70, N 3.06, N 3.16", "next_site_eV": 0.51, "neighbours_there_Å": "O 2.42, O 2.43, O 2.43, N 2.61, N 2.69, N 2.70, N 2.83, O 2.94, N 3.19", "guest_moves_Å": 5.7, "film's_largest_move_Å": 0.4, "lesser_sites_passed": 1}], "film's_bonds_changed_at_the_end": {"broken": {"Si–N": 4, "Si–O": 1, "Si–Si": 1}, "made": {"Si–N": 4, "Si–O": 1, "Si–Si": 1}}, "lasting_change_in_the_film_eV": -1.13}}}, "doubts": ["Some of these results are doubtful; see the notes after them."], "notes_on_the_results": {"doubts": ["At the lowest site in cell 2, the guest binds to or undoes a flaw of the cell's own (O with 3 bonds, Si with 5 bonds), which may hold some of the charge, and may be rarer in a real film.", "In cell 2 the guest leaves the film damaged, so a lower way probably exists, which may be a collective one.", "At the lowest site in cell 3, the guest binds to or undoes a flaw of the cell's own (N with 2 bonds), which may hold some of the charge, and may be rarer in a real film."]}, "run_times": ["further relaxations at one charge, in r²SCAN at the searches' cutoff, in our DFT code, 3 runs (111 atoms): 1,096 to 1,141 s each on 8 vCPUs (Intel Xeon).", "a stretch of the search for hops, in r²SCAN at the searches' cutoff, in our DFT code, 11 runs (111 atoms): 712 to 7,451 s each on 16 vCPUs (AMD EPYC, AMD EPYC 9755, Intel Xeon).", "searches for saddles and their ends with a learned potential, and not DFT, 6 runs (111 atoms): 110 to 197 s each on one shared H100.", "saddles from proposed paths, in r²SCAN at the searches' cutoff, in our DFT code, 3 runs (111 atoms): 3,040 to 7,480 s each on 8 vCPUs (AMD EPYC).", "bands that could complete a lower chain, in r²SCAN at the searches' cutoff, in our DFT code, 2 runs (111 atoms): 27 to 43 s each on one H100.", "single points in r²SCAN, with the search for lower states, in our DFT code, 11 runs (110 to 111 atoms): 43 to 1,212 s each on 8 vCPUs (AMD EPYC, AMD EPYC 9755, Intel Xeon).", "single points in r²SCAN, then r²SCAN+rVV10, then PBEsol, with the search for lower states, in our DFT code, 6 runs (111 atoms): 64 to 72 s each on 8 vCPUs (AMD EPYC, AMD EPYC 9755).", "single points in HSE06, then DD-PBE0, with the search for lower states, in our DFT code, 6 runs (111 atoms): 14 to 17 s each on one H100.", "relaxations of the film with the guest taken out, in r²SCAN at the searches' cutoff, in our DFT code, 3 runs (110 atoms): 211 to 248 s each on 4 vCPUs (AMD EPYC 9755)."]}